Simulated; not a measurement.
{"formula": "AgSbS2", "space_group": "C2/c", "property": "orbital make-up of the electronic states", "method": {"name": "r²SCAN, with Löwdin's projections of the states", "program": "our DFT code", "known_error": "In our tests on 61 crystals, our DFT code and VASP agreed within 0.05 eV on a centre and 1 point on a share nine times in ten, but another choice of orbitals often changes a share by 10 to 60% of itself, and typically moves a centre by 0.1 eV, or by 0.3 for an early metal's d and 0.7 for a metal's p."}, "notes": ["Our DFT code projects the states on free atoms' orbitals, made orthogonal by Löwdin's method, and our own script averages over energy, so counts and shares are approximate.", "A shell's centre is the mean energy of the middle 80% of its filled states, over all its element's atoms, and its marks are the means around their 10% and 90% points. Its count includes its share of the bonds, so a formally empty shell has one too.", "Energies are from the valence-band top, and states are counted down to −12 eV, or −17 for Sb 5s, Sb 5p and S 3p. A shell may have gaps between its marks, so its centre is a mean and needn't be a level. Weight in a distant band can pull a mark far out, and the centre too.", "The shares of the highest filled and the lowest empty state are means over any states that are degenerate with them. Those within 0.3 eV can differ, since a flatter band nearby can outweigh that state.", "The rest of the states lies in shells that aren't named, such as most elements' outer s, or in no orbital, as between the atoms. Most metals' empty p shells aren't projected on, so their neighbours' counts and shares take in part of that weight.", "These states are calculated without spin–orbit coupling, which would split Sb 5p.", "The remaining notes are on the crystal's structure and ground state.", "r²SCAN puts Cu's and Ag's filled d levels too high, so such a compound's gap is typically 0.6 to 1.1 eV too narrow, and can close."], "caution": "The crystal's structure or ground state is in some doubt; see the notes after the results.", "values": {"filled_shells": {"Ag 4d": {"electrons_per_atom": 9.8, "centre_eV": -3.08, "lower_mark_eV": -4.4, "upper_mark_eV": -1.4}, "Sb 5s": {"electrons_per_atom": 1.8, "centre_eV": -8.39, "lower_mark_eV": -13.8, "upper_mark_eV": -1.8}, "Sb 5p": {"electrons_per_atom": 2.4, "centre_eV": null, "lower_mark_eV": null, "upper_mark_eV": -1.2}, "S 3p": {"electrons_per_atom": 4.7, "centre_eV": -2.86, "lower_mark_eV": -5.7, "upper_mark_eV": -0.6}}, "shares_within_0.3_eV_of_the_valence_band_top_percent": {"S 3p": 59, "Ag 4d": 21, "Sb 5p": 8, "Sb 5s": 5, "the rest": 7}, "shares_within_0.3_eV_of_the_conduction_band_bottom_percent": {"Sb 5p": 55, "S 3p": 21, "Ag 4d": 3, "Sb 5s": 2, "the rest": 20}, "shares_of_the_highest_filled_state_percent": {"S 3p": 61, "Ag 4d": 21, "Sb 5p": 7, "Sb 5s": 6, "the rest": 6}, "shares_of_the_lowest_empty_state_percent": {"Sb 5p": 56, "S 3p": 19, "Ag 4d": 3, "Sb 5s": 2, "the rest": 21}}, "structure": {"cell": {"a": 12.797, "b": 4.626, "c": 13.273, "beta": 98.65}, "sites": [["Ag", "4a", 0, 0, 0], ["Ag", "4e", 0, 0.4914, 0.25], ["Sb", "8f", 0.2452, 0.0246, 0.8723], ["S", "8f", 0.1088, 0.3074, 0.4142], ["S", "8f", 0.1439, 0.1524, 0.699]], "relaxed_in": "r²SCAN", "starting_structure": "a calculated one from the Materials Project"}, "ground_state": {"method": "r²SCAN", "program": "our DFT code", "energy_above_hull_meV_per_atom": 0, "magnetic_order": "none"}, "notes_on_the_results": {"notes": ["Part of Sb 5p lies far down, among the s bands, which pull its lower mark down to −11.7 eV, and can pull its centre too, which comes out at −4.18 eV, so neither is given as a value.", "The remaining notes are on the crystal's structure and ground state.", "The crystal's relaxation began in space group Cc with 16 atoms in the primitive cell, and ended within 0.03 Å of the higher symmetry of space group C2/c.", "Learned potentials relaxed some other structures of this formula and put them higher, and DFT didn't calculate them, so one may still be lower."]}, "run_times": {"this_property": ["Our DFT code, r²SCAN single point with density of states (16 atoms, 108 k-points, 845-point k-mesh for the density of states): 1.7 min on 16 vCPUs (AMD EPYC)."]}}